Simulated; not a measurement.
{"formula": "Ca2IrN2", "space_group": "I4/mmm", "property": "relaxed structure and formation energy", "method": {"name": "r²SCAN", "program": "dft", "known_error": "On compounds other than oxides and halides in our tests, it missed measured formation enthalpies by 0.06 eV per atom and volumes by 1.6% on average. Its competing phases and elements may have used one too. Put on one zero, their energies agreed within 0.13 meV per atom in nine of ten, but about one magnetic run in fifty ended in another state."}, "notes": ["A learned potential took the relaxation's first steps, and DFT finished it. No distortion of lower symmetry was looked for, except any that an order of spins or orbitals brings, so the crystal may be unstable against one.", "The values with spin–orbit coupling rest on a further run, with no atom moved and the spins started along c. All the others leave it out.", "The hull is built from a list of measured and predicted phases of these elements, in the same method. Most of those were relaxed by a learned potential and then loosely by DFT, which in a few left the potential's cell as it was.", "In our tests the cohesive energies of 22 transition metals missed by 0.4 eV per atom on average, and a compound carries its elements' errors in proportion.", "The states at the Fermi level are averaged over about 0.1 eV.", "The formation energy is relative to fcc Ca, fcc Ir and N₂ molecules.", "Our list of phases has no other structure of this formula, so none was compared."], "caution": "Some of these results are doubtful; see the notes after them.", "values": {"formation_energy_eV_per_atom": -0.808, "energy_above_hull_meV_per_atom": 2, "cohesive_energy_eV_per_atom": 4.98, "band_gap_eV": 0.0, "states_at_fermi_level_per_eV_per_atom": 0.39, "unenhanced_sommerfeld_coefficient_mJ_per_K2_per_mol_of_atoms": 0.93, "density_g_per_cm3": 6.21, "volume_Å3_per_atom": 16.07, "magnetic_order": "antiferromagnetic", "kind_of_order_is_decided_in_this_method": true, "net_moment_μB_per_formula_unit": 0.0, "formation_energy_with_spin_orbit_eV_per_atom": -0.811, "band_gap_with_spin_orbit_eV": 0.0, "states_at_fermi_level_with_spin_orbit_per_eV_per_atom": 0.4, "dimensions_of_bonding": 3, "is_polar": false, "nearest_neighbours_Å": {"Ir–N": 1.85, "Ca–N": 2.42}, "neighbours": {"Ca": "5 N (1 at 2.42 and 4 at 2.57 Å) [CaN₅ square pyramid]", "Ir": "2 N at 1.85 Å (180° apart)", "N": "1 Ir at 1.85 Å and 5 Ca (1 at 2.42 and 4 at 2.57 Å)"}, "shortest_distances_of_other_pairs_Å": {"Ca–Ir": 3.14, "Ca–Ca": 3.57, "Ir–Ir": 3.64}, "lowest_mixture_of_other_formulas": [{"formula": "Ca3IrN3", "space_group": "Cmcm", "share_of_atoms": 0.7, "formation_energy_eV_per_atom": -0.834, "structure_is_from": "OQMD"}, {"formula": "CaIrN", "space_group": "P4_2/mmc", "share_of_atoms": 0.3, "formation_energy_eV_per_atom": -0.755, "structure_is_from": "OQMD"}], "energy_above_that_mixture_meV_per_atom": 2}, "structure": {"cell": {"a": 3.639, "c": 12.132}, "sites": [["Ca", "4e", 0, 0, 0.3521], ["Ir", "2a", 0, 0, 0], ["N", "4e", 0, 0, 0.1524]], "relaxed_in": "r²SCAN", "before_relaxation": {"source": "a calculated one, made by putting other elements into a structure from the Materials Project or the Crystallography Open Database and relaxing it with the learned potential PET-OMat", "space_group": "I4/mmm", "cell": {"a": 3.637, "c": 12.246}, "sites": [["Ca", "4e", 0, 0, 0.3509], ["Ir", "2a", 0, 0, 0], ["N", "4e", 0, 0, 0.1527]]}}, "notes_on_the_results": {"notes": ["Through its 5 N, Ca shares edges with 8 Ca, and corners with 4 Ca (Ca–N–Ca 178°). That count leaves out Ir.", "The relaxed crystal is itself among the listed phases, one built by analogy with a form of Ca₂CoN₂.", "DFT often gives a metal weak moments that the real one lacks, so this one's may not be real."]}, "run_times": {"relaxation_and_ground_state": ["The learned potential PET-MAD, first guess at the structure, which DFT may not use (5 atoms): 9 s on 4 vCPUs (Intel Xeon).", "r²SCAN single point, 18 runs: from 6 s (5 atoms, 576 k-points, light settings) to 25 s (10 atoms, 128 k-points, spin-polarised, light settings) on 4 vCPUs (AMD EPYC), summing to 3.5 min.", "r²SCAN single point, 4 runs (spin-polarised): from 10 s (10 atoms, 600 k-points) to 27 s (20 atoms, 144 k-points, light settings) on 16 vCPUs (AMD EPYC), summing to 65 s.", "r²SCAN relaxation (5 atoms, 512 k-points, spin-polarised, 6 steps): 16 s on 4 vCPUs (AMD EPYC).", "r²SCAN relaxation, 4 runs (spin-polarised): from 15 s (10 atoms, 600 k-points, 4 steps) to 18 s (10 atoms, 300 k-points, 7 steps) on 16 vCPUs (AMD EPYC), summing to 65 s.", "r²SCAN single point (10 atoms, 128 k-points, spin-polarised, light settings): 38 s on 16 vCPUs (AMD EPYC).", "r²SCAN single point with band energies (10 atoms, 600 k-points, bands at 149 k-points, spin-polarised): 23 s on 16 vCPUs (AMD EPYC).", "r²SCAN single point with density of states (10 atoms, 128 k-points, 1,024-point k-mesh for the density of states, spin-polarised): 11 s on 16 vCPUs (AMD EPYC).", "r²SCAN+SOC single point with density of states (10 atoms, 128 k-points, 1,024-point k-mesh for the density of states): 58 s on 16 vCPUs (AMD EPYC).", "Together these used 85 vCPU-minutes."]}}